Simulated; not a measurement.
{"formula": "Na2OsO4", "space_group": "P-62m", "property": "piezoelectric response", "method": {"name": "r²SCAN, from the Berry phases and stresses of strained cells, the Born charges and the vibrations at Γ, at 0 K", "program": "dft", "known_error": "In our tests of r²SCAN on three crystals like wurtzite, d₃₃ was 2 to 20% from the measured one, and a soft crystal's coefficients, or those whose electrons' and atoms' parts largely cancel, can be much further off."}, "notes": ["The values leave out spin–orbit coupling.", "The remaining notes are on the crystal's structure and ground state.", "A real form can lie above another if it is made at high pressure or temperature. DFT can also misrank two forms, as r²SCAN puts rutile above anatase, and hcp Co above bcc."], "caution": "The crystal's structure or ground state is in some doubt; see the notes after the results.", "values": {"largest_longitudinal_e_C_per_m2": null, "largest_longitudinal_d_pC_per_N": null, "largest_shear_d_pC_per_N": null, "size_of_hydrostatic_d_pC_per_N": null, "largest_longitudinal_g_mV_m_per_N": null, "largest_thickness_coupling_k2_percent": null, "largest_shear_thickness_coupling_k2_percent": null, "largest_clamped_film_e31f_C_per_m2": null, "largest_harvesting_figure_GPa": null, "e_C_per_m2": null, "d_pC_per_N": null}, "structure": {"cell": {"a": 9.495, "c": 3.159}, "sites": [["Na", "1a", 0, 0, 0], ["Na", "2d", "1/3", "2/3", 0.5], ["Na", "3g", 0.3049, 0, 0.5], ["Os", "3f", 0.6703, 0, 0], ["O", "3g", 0.5425, 0, 0.5], ["O", "3g", 0.8064, 0, 0.5], ["O", "6j", 0.2159, 0.4325, 0]], "relaxed_in": "r²SCAN", "starting_structure": "a calculated one from the Materials Project"}, "ground_state": {"method": "r²SCAN", "program": "dft", "energy_above_hull_meV_per_atom": 10, "magnetic_order": "none"}, "notes_on_the_results": {"notes": ["No reliable coefficients were found. A vibration at Γ is imaginary, at 134i cm⁻¹, so in r²SCAN the crystal would distort, unless zero-point motion or heat holds it. The response to a strain is given only at a minimum. That vibration's kinetic energy is 55% O, 31% Os and 13% Na. Moving the atoms along the vibration at 134i cm⁻¹ would lower the space group to P31m.", "The remaining notes are on the crystal's structure and ground state.", "The crystal lies 10 meV per atom above another structure of this formula, one built by analogy with a form of Na₂UO₄, in space group Pba2.", "At its size, the gap in r²SCAN is typically 20 to 40% too narrow, by our tests, and can be under half the real one."]}, "run_times": {"this_property": ["r²SCAN DFPT Γ-point phonons, permittivity and Born charges with their ground state (21 atoms, 192 k-points, further k-points of its own for the field's response): 3.9 min on 16 vCPUs (Intel Xeon)."]}}